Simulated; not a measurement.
{"formula": "TaNbMo3", "space_group": "C2/m", "property": "plasma frequency and Fermi velocity", "method": {"name": "r²SCAN", "program": "The DFT code and BoltzTraP2 26.3.1", "known_error": "In our tests on 28 metals, its plasma frequencies missed the measured ones by 13% in the median and were mostly too high, most of all in the magnets Fe and FeSn, at 1.7 and 2.6 times the measured."}, "notes": ["BoltzTraP2 interpolated the bands from 7641 irreducible k-points. The sums over the Fermi surface are at 300 K, without spin–orbit coupling. The plasma frequency is Drude's, unscreened. All electrons are taken to have one mean free path λ, which isn't calculated. Correlations that make electrons heavier are left out."], "structure": {"cell": {"a": 9.577, "b": 4.54, "c": 7.863, "beta": 105.91}, "sites": [["Ta", "4i", 0.0532, 0, 0.3502], ["Nb", "4i", 0.4467, 0, 0.1479], ["Mo", "4i", 0.149, 0, 0.0486], ["Mo", "4i", 0.2502, 0, 0.7484], ["Mo", "4i", 0.3515, 0, 0.4494]], "relaxed_in": "r²SCAN", "starting_structure": "a calculated one from the Alexandria database"}, "values": {"plasma_frequency_eV": 6.48, "rms_fermi_velocity_1e5_m_per_s": 7.28, "resistivity_times_mean_free_path_1e-16_ohm_m2": 9.05, "lowest_plasma_frequency_eV": 5.94, "highest_plasma_frequency_eV": 6.78, "resistivity_times_mean_free_path_along_best_axis_1e-16_ohm_m2": 8.39, "resistivity_times_mean_free_path_along_worst_axis_1e-16_ohm_m2": 10.4}, "ground_state": {"method": "r²SCAN", "program": "dft", "energy_above_hull_meV_per_atom": 59, "magnetic_order": "none"}, "notes_on_the_results": {"notes": ["The plasma frequency is 6.78 eV at 3° from c, 6.67 along b and 5.94 at 3° from the normal to the bc plane, with a root mean square of 6.48. On their own k-mesh, these sums have 0.50 states per eV and atom at the Fermi level.", "The resistivity times λ is 8.39 × 10⁻¹⁶ Ω m² at 2° from c, 8.59 along b and 10.4 at 2° from the normal to the bc plane, with a harmonic mean of 9.05."]}, "run_times": {"this_property": ["r²SCAN single point with band energies, 16 runs (10 atoms, 288 k-points): from 11 s (bands at 121 k-points) to 33 s (bands at 1,273 k-points) on 16 vCPUs (AMD EPYC), summing to 6.5 min.", "BoltzTraP2, band interpolation and Boltzmann transport, 4 runs (10 atoms, 8 bands): from 9 s (121 irreducible k-points) to 50 s (2,620 irreducible k-points) on 4 vCPUs (AMD EPYC), summing to 87 s.", "BoltzTraP2, band interpolation and Boltzmann transport (10 atoms, 8 bands, 7,641 irreducible k-points): 3.1 min on 32 vCPUs (AMD EPYC).", "Together these used 3.5 vCPU-hours."]}}